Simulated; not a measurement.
{"formula": "BaS", "space_group": "Pm-3m", "property": "Seebeck coefficient against doping and temperature", "of": {"carriers": "holes"}, "method": {"name": "Boltzmann equation at a constant relaxation time, on HSE06's bands with spin–orbit coupling, as our own script fitted them to its levels and r²SCAN's", "program": "The DFT code and BoltzTraP2 26.3.1", "known_error": "In our only tests with gaps over 1 eV in r²SCAN, on three oxides and TiCoSb, whose gaps reach 2.2 eV, it fell short of all 14 measured coefficients, typically by a third."}, "notes": ["BoltzTraP2 interpolated the bands from 162 k-points that symmetry leaves distinct, and misses further points near the edges by about 2 meV.", "Each mass is that of one parabolic band with as many holes and the same conductivity or Seebeck coefficient.", "While one sign of carrier conducts, the coefficient depends on how the relaxation time changes with energy, and not on its length. The second set of values has scattering in proportion to the density of states, which in doped crystals missed measurements by more, nearly always falling short, and sometimes had the wrong sign.", "Doping only moves the Fermi level in the static crystal's bands, which is crude at 10²¹ per cm³. Phonon drag and polarons are left out, and whether the crystal can be so doped or so heated isn't calculated.", "The remaining notes are on the crystal's structure and ground state.", "The gap in r²SCAN+rVV10 is typically 20 to 30% too narrow, by our tests."], "caution": "Some of these results are doubtful; see the notes after them.", "values": {"net_doping_per_cm3": [1e+18, 1e+19, 1e+20, 1e+21], "seebeck_coefficient_microvolt_per_K": {"300 K": [584, 387, 200, 71], "600 K": [691, 493, 300, 137], "900 K": [764, 566, 370, 193]}, "seebeck_coefficient_with_scattering_by_density_of_states_microvolt_per_K": {"300 K": [518, 322, 143, 26], "600 K": [616, 418, 226, 64], "900 K": [677, 479, 283, 105]}, "conductivity_over_relaxation_time_1e18_per_ohm_m_s": {"300 K": [0.048, 0.48, 4.6, 37], "600 K": [0.041, 0.41, 4.0, 34], "900 K": [0.034, 0.34, 3.3, 30]}, "fermi_level_below_the_valence_band_top_eV": {"300 K": [-0.11, -0.05, 0.02, 0.15], "600 K": [-0.28, -0.16, -0.04, 0.12], "900 K": [-0.49, -0.31, -0.13, 0.08]}, "conductivity_mass_in_electron_masses": {"300 K": [0.58, 0.58, 0.61, 0.75], "600 K": [0.69, 0.7, 0.71, 0.83], "900 K": [0.83, 0.83, 0.84, 0.94]}, "seebeck_mass_in_electron_masses": {"300 K": [2.0, 2.0, 2.1, 2.4], "600 K": [2.3, 2.3, 2.4, 2.7], "900 K": [2.7, 2.7, 2.7, 3.0]}, "highest_power_factor_over_relaxation_time_1e10_W_per_m_K2_s": {"300 K": 21, "600 K": 64, "900 K": 110}, "doping_at_that_power_factor_per_cm3": {"300 K": 3e+20, "600 K": 1e+21, "900 K": 1e+21}, "seebeck_coefficient_at_that_power_factor_microvolt_per_K": {"300 K": 130, "600 K": 137, "900 K": 193}, "gap_of_these_bands_eV": 2.43}, "structure": {"cell": {"a": 3.811}, "sites": [["Ba", "1a", 0, 0, 0], ["S", "1b", 0.5, 0.5, 0.5]], "relaxed_in": "r²SCAN+rVV10", "starting_structure": "a calculated one from the Materials Cloud three-dimensional crystals database, as copied in the data set Massive Atomic Diversity"}, "ground_state": {"method": "r²SCAN+rVV10", "program": "dft", "energy_above_hull_meV_per_atom": 158, "magnetic_order": "none"}, "notes_on_the_results": {"notes": ["The bands are r²SCAN's, corrected by a fit to HSE06's own levels at 58 k-points. Near the edges the fit misses a point that is left out of it by about 1 meV, on average.", "The bands have a gap of 2.43 eV, against a gap of 1.90 eV in r²SCAN with spin–orbit coupling.", "Within 0.3 eV of their top, the valence bands have maxima at M (3 valleys), at Γ (one valley, shared by 2 bands, 0.01 eV lower) and at Γ (one valley, 0.23 eV lower). Valleys with a barrier of under 15 meV between them count as one.", "The highest power factor is sought among the dopings of 10¹⁷ to 10²¹ per cm³ that give the coefficient the carriers' own sign, and leave the Fermi level within 0.5 eV of the gap. At 600 and 900 K it is still rising at one of those limits.", "The remaining notes are on the crystal's structure and ground state.", "The crystal lies 158 meV per atom above another structure of this formula, a measured one (COD 9008600) in space group Fm-3m."]}, "run_times": {"this_property": ["r²SCAN single point, 2 runs (2 atoms): 3 s (256 k-points) and 4 s (686 k-points) on 4 vCPUs (Intel Xeon 6975P-C).", "r²SCAN single point with band energies, 2 runs (2 atoms, 256 k-points): 4 s (bands at 20 k-points) and 5 s (bands at 72 k-points) on 4 vCPUs (Intel Xeon).", "r²SCAN+SOC single point with band energies, 6 runs (2 atoms, 256 k-points): from 6 s (bands at 4 k-points) to 15 s (bands at 40 k-points) on 4 vCPUs (Intel Xeon), summing to 57 s.", "Gaussian-process model of a hybrid's correction to the bands, 3 runs: 1 to 2 s each on 4 vCPUs (AMD EPYC), summing to 4 s.", "HSE06+SOC single point with band energies, 2 runs (2 atoms, 5×5×5 k-mesh, light settings): 14 s (bands at 20 k-points) and 17 s (bands at 28 k-points) on 16 vCPUs (Intel Xeon).", "BoltzTraP2, band interpolation and Boltzmann transport (2 atoms, 5 bands, 162 irreducible k-points): 7 s on 4 vCPUs (AMD EPYC).", "BoltzTraP2, band interpolation and search for valleys (2 atoms, 5 bands, 162 irreducible k-points): 5 s on 4 vCPUs (AMD EPYC).", "Together these used 14 vCPU-minutes."]}}